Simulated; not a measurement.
{"formula": "Ca2MgAl2Si3O12", "space_group": "P1", "property": "Seebeck coefficient against doping and temperature", "of": {"carriers": "holes"}, "method": {"name": "Boltzmann equation at a constant relaxation time, on r²SCAN's bands with spin–orbit coupling", "program": "The DFT code and BoltzTraP2 26.3.1", "known_error": "In our only tests with gaps over 1 eV in r²SCAN, on three oxides and TiCoSb, whose gaps reach 2.2 eV, it fell short of all 14 measured coefficients, typically by a third."}, "notes": ["BoltzTraP2 interpolated the bands from 230 k-points that symmetry leaves distinct, and misses further points near the edges by about 1 meV.", "Each mass is that of one parabolic band with as many holes and the same conductivity or Seebeck coefficient.", "The values without an axis are for grains of all orientations side by side. In so low a symmetry the axes are the conductivity's principal ones, which are found anew at each doping and temperature.", "While one sign of carrier conducts, the coefficient depends on how the relaxation time changes with energy, and not on its length. The second set of values has scattering in proportion to the density of states, which in doped crystals missed measurements by more, nearly always falling short, and sometimes had the wrong sign.", "Doping only moves the Fermi level in the static crystal's bands, which is crude at 10²¹ per cm³. Phonon drag and polarons are left out, and whether the crystal can be so doped or so heated isn't calculated.", "The remaining notes are on the crystal's structure and ground state.", "The gap in r²SCAN is typically 20 to 30% too narrow, by our tests."], "caution": "Some of these results are doubtful; see the notes after them.", "structure": {"cell": {"a": 5.287, "b": 6.507, "c": 6.523, "alpha": 84.25, "beta": 78.28, "gamma": 77.63}, "sites": [["Ca", "1a", 0, 0, 0], ["Ca", "1a", 0.4962, 0.3882, 0.6091], ["Mg", "1a", 0.9878, 0.6062, 0.4006], ["Al", "1a", 0.4906, 0.7883, 0.2228], ["Al", "1a", 0.5245, 0.8859, 0.6958], ["Si", "1a", 0.0259, 0.0805, 0.5061], ["Si", "1a", 0.4719, 0.3141, 0.1176], ["Si", "1a", 0.966, 0.505, 0.9318], ["O", "1a", 0.0525, 0.5889, 0.6972], ["O", "1a", 0.1278, 0.8957, 0.338], ["O", "1a", 0.2364, 0.3334, 0.98], ["O", "1a", 0.2495, 0.0851, 0.6456], ["O", "1a", 0.3882, 0.4986, 0.2795], ["O", "1a", 0.4202, 0.8016, 0.954], ["O", "1a", 0.5587, 0.0734, 0.1989], ["O", "1a", 0.5956, 0.7224, 0.4879], ["O", "1a", 0.7389, 0.3598, 0.9456], ["O", "1a", 0.7718, 0.0322, 0.6831], ["O", "1a", 0.8635, 0.676, 0.1088], ["O", "1a", 0.9261, 0.3086, 0.4015]], "relaxed_in": "r²SCAN", "starting_structure": "a calculated one from the Alexandria database"}, "values": {"net_doping_per_cm3": [1e+18, 1e+19, 1e+20, 1e+21], "seebeck_coefficient_microvolt_per_K": {"300 K": [811, 612, 414, 213], "600 K": [847, 648, 450, 250], "900 K": [871, 673, 474, 275]}, "seebeck_coefficient_with_scattering_by_density_of_states_microvolt_per_K": {"300 K": [827, 628, 430, 237], "600 K": [874, 675, 477, 277], "900 K": [890, 691, 493, 293]}, "seebeck_coefficient_by_axis_microvolt_per_K": {"best conducting": {"300 K": [806, 607, 409, 207], "600 K": [835, 636, 438, 237], "900 K": [861, 662, 464, 265]}, "second": {"300 K": [815, 617, 418, 218], "600 K": [852, 654, 455, 255], "900 K": [873, 675, 476, 276]}, "third": {"300 K": [828, 630, 431, 233], "600 K": [886, 687, 489, 290], "900 K": [900, 702, 503, 302]}}, "conductivity_over_relaxation_time_1e18_per_ohm_m_s": {"300 K": [0.0021, 0.021, 0.21, 2.0], "600 K": [0.0016, 0.016, 0.16, 1.5], "900 K": [0.0013, 0.013, 0.13, 1.3]}, "conductivity_over_relaxation_time_by_axis_1e18_per_ohm_m_s": {"best conducting": {"300 K": [0.0041, 0.041, 0.41, 3.9], "600 K": [0.0028, 0.028, 0.28, 2.7], "900 K": [0.0022, 0.022, 0.22, 2.1]}, "second": {"300 K": [0.0015, 0.015, 0.15, 1.5], "600 K": [0.0012, 0.012, 0.12, 1.1], "900 K": [0.001, 0.01, 0.1, 0.97]}, "third": {"300 K": [0.00077, 0.0077, 0.077, 0.74], "600 K": [0.00072, 0.0072, 0.072, 0.72], "900 K": [0.00071, 0.0071, 0.071, 0.71]}}, "fermi_level_below_the_valence_band_top_eV": {"300 K": [-0.2, -0.14, -0.08, -0.02], "600 K": [-0.43, -0.31, -0.19, -0.07], "900 K": [-0.68, -0.5, -0.32, -0.13]}, "conductivity_mass_in_electron_masses": {"300 K": [13, 13, 13, 14], "600 K": [18, 18, 18, 19], "900 K": [21, 21, 22, 22]}, "seebeck_mass_in_electron_masses": {"300 K": [12, 12, 12, 11], "600 K": [7.7, 7.7, 7.7, 7.3], "900 K": [6.2, 6.2, 6.2, 6.0]}, "highest_power_factor_over_relaxation_time_1e10_W_per_m_K2_s": {"300 K": 9.1, "600 K": 9.4, "900 K": 9.6}, "doping_at_that_power_factor_per_cm3": {"300 K": 1e+21, "600 K": 1e+21, "900 K": 1e+21}, "seebeck_coefficient_at_that_power_factor_microvolt_per_K": {"300 K": 213, "600 K": 250, "900 K": 275}, "gap_of_these_bands_eV": 5.86}, "ground_state": {"method": "r²SCAN", "program": "dft", "energy_above_hull_meV_per_atom": 15, "magnetic_order": "none"}, "notes_on_the_results": {"notes": ["The holes are so heavy that they may hop rather than move in bands, which the calculation assumes.", "The bands have a gap of 5.86 eV, against a gap of 5.86 eV without spin–orbit coupling.", "Within 0.3 eV of their top, the valence bands have maxima at a point near k = (0.14, −0.22, 0.13) (2 valleys), at a point near k = (0.04, 0.17, −0.32) (2 valleys, 0.07 eV lower) and at the zone-boundary point k = (0, 0.5, 0) (one valley, 0.24 eV lower). Here k is in the reciprocal axes of the conventional cell. Valleys with a barrier of under 15 meV between them count as one.", "The highest power factor is sought among the dopings of 10¹⁷ to 10²¹ per cm³ that give the coefficient the carriers' own sign, and leave the Fermi level within 0.5 eV of the gap. At 300, 600 and 900 K it is still rising at one of those limits.", "The remaining notes are on the crystal's structure and ground state.", "Another structure of this formula, one from the Materials Project in space group P-1, lies 10 meV per atom below the crystal."]}, "run_times": {"this_property": ["r²SCAN+SOC single point with band energies, 3 runs (20 atoms, 45 k-points): from 68 s (bands at 111 k-points) to 73 s (bands at 88 k-points) on 16 vCPUs (Intel Xeon), summing to 3.5 min.", "BoltzTraP2, band interpolation and Boltzmann transport (20 atoms, 22 bands, 230 irreducible k-points): 12 s on 4 vCPUs (Intel Xeon).", "BoltzTraP2, band interpolation and search for valleys (20 atoms, 22 bands, 230 irreducible k-points): 5 s on 4 vCPUs (Intel Xeon).", "Together these used 58 vCPU-minutes."]}}